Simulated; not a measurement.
{"formula": "La6Sb3AsP2", "space_group": "C2/m", "property": "band gap", "method": {"name": "HSE06, without phonons or spin–orbit coupling, but for the values that name the coupling", "program": "dft", "known_error": "In our tests HSE06 closed several narrow gaps, of up to 0.3 eV, and an optical one of 0.75 eV. A zero can also be false where the real crystal has a lower symmetry."}, "values": {"band_gap_eV": 0.0, "band_gap_with_spin_orbit_eV": 0.0}, "structure": {"cell": {"a": 19.481, "b": 4.447, "c": 8.949, "beta": 103.77}, "sites": [["La", "4i", 0.164, 0, 0.5954], ["La", "4i", 0.1712, 0, 0.0722], ["La", "4i", 0.495, 0, 0.257], ["Sb", "2a", 0, 0, 0], ["Sb", "4i", 0.3339, 0, 0.6672], ["As", "2c", 0, 0, 0.5], ["P", "4i", 0.3328, 0, 0.166]], "relaxed_in": "r²SCAN+rVV10", "starting_structure": "a calculated one from the Alexandria database"}, "ground_state": {"method": "r²SCAN+rVV10", "program": "dft", "energy_above_hull_meV_per_atom": 26, "band_gap_eV": 0.0, "band_gap_with_spin_orbit_eV": 0.0, "magnetic_order": "none"}, "notes_on_the_results": {"notes": ["The valence and conduction bands overlap, by at least 0.33 eV.", "When HSE06 is made self-consistent with spin–orbit coupling, any gap is still under 0.05 eV."]}, "run_times": {"this_property": ["HSE06 single point with band energies (12 atoms, 36 k-points, bands at 2 k-points): 25 s on 16 vCPUs (AMD EPYC).", "HSE06+SOC single point (12 atoms, 36 k-points): 3.1 min on 16 vCPUs (AMD EPYC).", "Together these used 57 vCPU-minutes."]}}